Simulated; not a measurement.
{"formula": "Cr3MoSe8", "space_group": "Pm", "property": "lattice thermal conductivity", "of": {"temperature_K": 600}, "method": {"name": "the phonons' Boltzmann equation with three-phonon, four-phonon and isotope scattering but none by electrons or spins, and wave-like tunnelling between branches, on forces from r²SCAN+rVV10", "program": "The DFT code, phono3py 4.13 and FourPhonon 1.3, with our own scripts for the force constants", "known_error": "In our test on six metals, against the lattice's part in published calculations that have the electrons' scattering, three came within 15% and three were about 2 to 4 times too high, and four carbides and nitrides that we checked for their high values were 4 to 9 times too high."}, "notes": ["Cr and Mo are ordered here on sites with like surroundings, over which a real sample may mix them at random. The conductivity is the ordered model's. Scattering by disorder is left out, so the disordered alloy's may be several times lower, above all where it mixes unlike masses.", "The conductivity is a mean over directions, for the perfect lattice as it is at 0 K, whether or not that survives to this temperature.", "The force constants were fitted to the forces in 70 randomly displaced supercells, without the long-range forces of Born charges, which need a gap.", "Across weak bonds the value is the least sure: in three layered crystals, other random supercells moved it by 11 to 24%, and the ratio of the best direction to the worst by up to 37%.", "The strongest bonds set the cubic forces' share, which says little of a loosely held atom.", "The carriers' medians are weighted by the heat that each mode carries, and that of the free path needn't be the product of the other two. These medians follow whichever modes still carry the heat, so more scattering can raise them.", "The carriers' speed along a direction is only its part that way, and the figures that name no direction are of the mean.", "Branches are counted from the lowest at each wavevector.", "The phonons' mesh has 765 wavevectors, and a listed mode's share of the heat is that of all its equivalent wavevectors together. The modes nearest Γ also stand for the longer waves that the mesh misses, so their shares, and those of the lowest frequencies, depend on the mesh.", "Tunnelling between branches is in the conductivity, and is left out of the shares of the heat and of the medians.", "The grains' walls are taken to scatter every phonon. The values by axis within one grain include tunnelling.", "An element's sites are numbered in the order in which the structure lists them.", "The heat capacity and the diffusivity too are the vibrations' alone.", "The supercells' electrons are smeared by 0.2 eV, which weakens any anomaly that comes from the Fermi surface.", "Wavevectors q are in the reciprocal axes of the conventional cell.", "The remaining notes are on the crystal's structure and ground state.", "r²SCAN+rVV10 can give a metal moments that are too large, or that the real one lacks, and can choose the wrong order."], "caution": "Some of these results are doubtful; see the notes after them.", "structure": {"cell": {"a": 5.705, "b": 3.318, "c": 12.985, "beta": 98.38}, "sites": [["Cr", "1a", 0, 0, 0], ["Cr", "1a", 0.5044, 0, 0.5003], ["Cr", "1b", 0.5001, 0.5, 0.0004], ["Mo", "1b", 0.9982, 0.5, 0.5002], ["Se", "1a", 0.1307, 0, 0.3745], ["Se", "1a", 0.2142, 0, 0.6262], ["Se", "1a", 0.6256, 0, 0.8785], ["Se", "1a", 0.7067, 0, 0.1226], ["Se", "1b", 0.1255, 0.5, 0.878], ["Se", "1b", 0.2059, 0.5, 0.122], ["Se", "1b", 0.6175, 0.5, 0.3761], ["Se", "1b", 0.7, 0.5, 0.6246]], "relaxed_in": "r²SCAN+rVV10", "starting_structure": "a guess, made by putting other elements into another crystal's structure, and relaxing or resizing it with learned potentials"}, "values": {"conductivity_W_per_m_K": 10, "conductivity_by_axis_W_per_m_K": {"a": 14, "b": 16, "c": 0.97}, "principal_conductivities_W_per_m_K": [0.69, 14, 16], "isotopically_pure_conductivity_W_per_m_K": 10, "conductivity_in_100_nm_grains_W_per_m_K": 6.7, "conductivity_by_axis_within_one_100_nm_grain_W_per_m_K": {"a": 9.0, "b": 11, "c": 0.57}, "frequency_below_which_heat_is_carried_in_100_nm_grains_cm-1": {"50%": 71, "90%": 118}, "percent_of_heat_by_the_lowest_three_branches_in_100_nm_grains": 43, "lattice_thermal_diffusivity_mm2_per_s": 5.1, "isochoric_heat_capacity_MJ_per_m3_K": 2.0, "heat_carriers": {"median_free_path_nm": 43, "median_speed_km_per_s": 2.6, "median_lifetime_ps": 13, "percent_of_heat_capacity_that_carries_half_the_heat": 3.2}, "heat_carriers_along_the_best_direction": {"median_speed_km_per_s": 2.3, "median_lifetime_ps": 12, "percent_of_heat_capacity_that_carries_half_the_heat": 2.4}, "heat_carriers_along_the_worst_direction": {"median_speed_km_per_s": 1.3, "median_lifetime_ps": 33, "percent_of_heat_capacity_that_carries_half_the_heat": 0.09}, "frequency_below_which_heat_is_carried_cm-1": {"50%": 64, "90%": 111}, "percent_of_heat_by_frequency_cm-1": {"0 to 20": 5, "20 to 40": 20, "40 to 60": 20, "60 to 80": 22, "80 to 100": 18, "100 to 120": 9, "120 to 140": 3, "over 140": 3}, "percent_of_heat_by_branch": {"1": 15, "2": 16, "3": 13, "4": 15, "5": 17, "6": 11, "7 to 36": 13}, "modes_that_carry_the_most_heat": [{"branch": 3, "at": "q = (0, 1/17, 0)", "equivalent_wavevectors": 2, "frequency_cm-1": 28, "speed_km_per_s": 4.5, "lifetime_ps": 78, "percent_of_heat": 1.6}, {"branch": 4, "at": "q = (0, 1/17, 1/5)", "equivalent_wavevectors": 4, "frequency_cm-1": 29, "speed_km_per_s": 4.0, "lifetime_ps": 59, "percent_of_heat": 1.5}, {"branch": 4, "at": "q = (1/9, 0, 0)", "equivalent_wavevectors": 2, "frequency_cm-1": 30, "speed_km_per_s": 4.6, "lifetime_ps": 60, "percent_of_heat": 1.4}, {"branch": 4, "at": "q = (1/9, 0, −1/5)", "equivalent_wavevectors": 2, "frequency_cm-1": 30, "speed_km_per_s": 4.4, "lifetime_ps": 61, "percent_of_heat": 1.1}, {"branch": 2, "at": "q = (1/9, 0, 0)", "equivalent_wavevectors": 2, "frequency_cm-1": 17, "speed_km_per_s": 2.6, "lifetime_ps": 110, "percent_of_heat": 0.8}, {"branch": 4, "at": "q = (1/9, 1/17, 0)", "equivalent_wavevectors": 4, "frequency_cm-1": 39, "speed_km_per_s": 3.6, "lifetime_ps": 30, "percent_of_heat": 0.7}, {"branch": 2, "at": "q = (1/9, 1/17, 0)", "equivalent_wavevectors": 4, "frequency_cm-1": 25, "speed_km_per_s": 2.8, "lifetime_ps": 50, "percent_of_heat": 0.7}, {"branch": 3, "at": "q = (0, 0, 1/5)", "equivalent_wavevectors": 2, "frequency_cm-1": 13, "speed_km_per_s": 2.3, "lifetime_ps": 140, "percent_of_heat": 0.6}], "heat_capacity_weighted_anharmonic_linewidth_percent_of_frequency": 1.4, "cubic_forces_at_classical_thermal_displacements_percent_of_harmonic": 21, "four_phonon_percent_of_heat_carrying_phonons_scattering": 12, "tunnelling_percent_of_conductivity": 1}, "ground_state": {"method": "r²SCAN+rVV10", "program": "dft", "energy_above_hull_meV_per_atom": 129, "magnetic_order": "antiferromagnetic"}, "notes_on_the_results": {"notes": ["The direction of the lowest principal value lies along the normal to a and b.", "The forces are those of the antiferromagnetic state that was calculated, at 0 K. Its spins then have less symmetry than the crystal, so the fit averages the force constants over their domains, and misses the harmonic forces by 3.3%. Heat that the spins carry is left out, and so is their scattering of phonons. That scattering would lower the lattice's part, above all where the spins are disordered.", "In r²SCAN+rVV10 the crystal has no gap, or one of under 0.1 eV. Heat that electrons carry, which is most of a good metal's, is left out, and so is their scattering of phonons. In our test, InAs, InSb and black phosphorus, whose calculated gaps are under 0.1 eV, came within 13% of their measured conductivities. Cu, TiC and θ-TaN came within 15% of the lattice's part in published calculations that have that scattering, but W was 4 times as high. Al was about 2 to 3.5 times as high as published even without it. TiN, HfN, TaC and NbC, which were checked for their high values, were 4 to 9 times as high as published lattice parts.", "The conductivity would be 18% higher without four-phonon scattering, and 15% lower in the relaxation-time approximation.", "Our own correction for the longest sound waves, which phono3py's mesh samples poorly, gives 6% of the conductivity.", "By the fitted force constants, the lowest optical mode at Γ is 23 cm⁻¹, with 72% of its kinetic energy on Se and 18% on Cr; and the lowest mode of the waves that double the cell, at q = (0, 0, 1/2), is 15 cm⁻¹, moving the atoms mostly along b, with 71% of its kinetic energy on Se (11% on Se2 and 11% on Se8), 16% on Cr and 13% on Mo. Under 40 cm⁻¹ the fit can be off by tens of cm⁻¹, and can hide a weak instability. A mode can be low because its atoms are heavy, so these shares needn't show which atom is held most loosely.", "A separate calculation of its harmonic spectrum, by frozen waves, found no imaginary mode at its own wavevectors.", "The remaining notes are on the crystal's structure and ground state.", "The crystal's relaxation moved far from the starting structure.", "Another structure of this formula, one built by analogy in space group P-6m2, lies 5 meV per atom below the crystal.", "The ground state's bands, in r²SCAN+rVV10, touch or overlap only slightly, and that functional can close a real gap."]}, "run_times": {"this_property": ["Drawing of randomly displaced supercells: 3 s on 4 vCPUs (AMD EPYC).", "r²SCAN+rVV10 single point, 72 runs (spin-polarised): from 59 s (72 atoms, 12 k-points) to 13 min (120 atoms, 12 k-points) on 16 vCPUs, summing to 5.2 h.", "r²SCAN+rVV10 single point, 2 runs (120 atoms, 36 k-points, spin-polarised): 7.3 to 14 min each on 32 vCPUs.", "phono3py and FourPhonon, phonon Boltzmann transport with three-phonon scattering and randomly sampled four-phonon processes, after a fit of force constants to given forces (12 atoms, 765 three-phonon q-points): 9.0 min on 16 vCPUs (AMD EPYC).", "Together these used 97 vCPU-hours."]}}